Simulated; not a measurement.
{"formula": "MgTi2In3", "space_group": "P4/mmm", "property": "optical response and colour of a metal", "method": {"name": "r²SCAN", "program": "dft", "known_error": "In our tests on 21 metals, its reflectance near 633 nm missed the measured one by 4 percentage points in the median, but by 19 to 28 in copper, TiN and AuAl₂, and in an earlier test by 38 in VN."}, "notes": ["The spectrum is that of independent particles, without local fields or spin–orbit coupling. The free electrons' damping isn't calculated, but taken as 0.1 eV. The transitions between bands are smeared by 0.1 eV, and their lifetimes, which would smooth peaks and dips, are left out.", "A reflectance is a flat surface's at normal incidence, and the colour is that of its mirror reflection in daylight. They and ε are means over polarisations. The film is free-standing and has that mean ε, and the sunlight is AM1.5G. The sphere is far smaller than the wavelength, and a value for a range is a mean over photon energy. The dip is the lowest clear local minimum from 390 to 750 nm, and its place is only rough.", "These are the figures of the magnetic order that is given, and can change much with that order. The plasma energy and colour can be far off if the moments are false.", "The lowest plasmon is taken as the first energy at which ε₁ rises through zero with an ε₂ under 2, or under 5 if that zero is sharp. The strongest peak of energy loss can lie far higher. Over 8 eV ε₁ often grazes zero, so the plasmon can be many eV wide, and another zero could have counted. Its energy hasn't been tested against measurement."], "caution": "The crystal's structure or ground state is in some doubt; see the notes after the results.", "structure": {"cell": {"a": 3.04, "c": 13.005}, "sites": [["Mg", "1a", 0, 0, 0], ["Ti", "2g", 0, 0, 0.3404], ["In", "1d", 0.5, 0.5, 0.5], ["In", "2h", 0.5, 0.5, 0.1782]], "relaxed_in": "r²SCAN", "starting_structure": "a calculated one from the Alexandria database"}, "values": {"unscreened_plasma_energy_of_free_electrons_eV": 3.28, "least_unscreened_plasma_energy_over_polarisations_eV": 2.43, "polarisation_of_plasmon_and_onset": "across c", "lowest_plasmon_eV": 13.25, "interband_onset_eV": null, "reflectance_percent": {"450 nm": 57, "550 nm": 55, "633 nm": 56, "650 nm": 55}, "permittivity_at_633_nm": {"ε1": 6.1, "ε2": 28}, "dip_in_reflectance": {"wavelength_nm": 720, "reflectance_percent": 52}, "interband_ε2": {"0.5 eV": 50, "0.75 eV": 55, "1 eV": 34, "1.25 eV": 29, "1.5 eV": 23, "2 eV": 27, "3 eV": 18, "5 eV": 9.2}, "colour_CIELAB": {"L*": 79, "a*": 0, "b*": -2, "C*": 2}, "sunlight_absorbed_by_an_opaque_piece_percent": 42, "daylight_through_a_10_nm_film_percent": 17, "width_of_hyperbolic_range_eV": 0.0, "absorption_of_a_small_sphere_in_water_um2_per_um3": {"400 to 700 nm": 11, "700 to 1350 nm": 4.9}, "mean_interband_ε2_from_800_to_2500_nm": 39}, "ground_state": {"method": "r²SCAN", "program": "dft", "energy_above_hull_meV_per_atom": 44, "magnetic_order": "antiferromagnetic"}, "notes_on_the_results": {"notes": ["The free electrons' plasma energy is 3.28 eV (3.6 across c and 2.4 along c). The plasmon is given for light polarised across c, where the crystal conducts best. That polarisation's ε₁ first rises through zero at 0.59 eV, but with an ε₂ of 53 that is too damped to count as a plasmon. The lowest zero that is sharp, or has little loss, is the plasmon at 13.25 eV.", "Up to 8 eV, the mean ε₂ of the transitions between bands has a local peak of 66 at 0.6 eV. For light polarised across c, the ε₂ of the transitions between bands is already over 1 at 0.3 eV, the lowest energy that is looked at, so no onset is given. A clear window, in which it stays under 1 just above the plasmon, is looked for only where the plasmon lies under 5 eV.", "At 633 nm, depending on the polarisation, it reflects 57% across c and 53% along c, a contrast of 4 points.", "The absorption of a small sphere of it in water has no strong, clear peak between 0.5 and 5 eV, but rises to 53 μm² per μm³ by 5 eV. The sphere's plasmon needs ε₁ near −3.5 and a small ε₂.", "From 0.77 eV to 1.49 eV, ε₁ is negative for one polarisation and positive for another, and that is the widest of several such stretches. But to count as hyperbolic it has to be larger in size than ε₂ in both, and no such range is 0.05 eV wide. Within that stretch it comes nearest at 1.08 eV, where ε is 6.4 + 34i across c and −8.6 + 35i along c.", "The remaining notes are on the crystal's structure and ground state.", "Only some starts reach its moments, and DFT often gives such a metal moments that the real one lacks, so this one's may not be real."]}, "run_times": {"this_property": ["r²SCAN single point with independent-particle optics (6 atoms, 768 k-points, 192-point k-mesh for the optics, 84 bands, k·p interpolation between the k-points, spin-polarised): 87 s on 4 vCPUs (AMD EPYC)."]}}